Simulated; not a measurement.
{"formula": "Tl4CePu3Se8", "space_group": "R-3m", "property": "band gap", "method": {"name": "HSE06, without phonons or spin–orbit coupling", "program": "dft", "known_error": "We have no test on such magnets, and in our tests on four magnetic dioxides of actinides HSE06 missed the measured gap by 0.3 eV on average."}, "notes": ["Spin–orbit coupling, which is left out, splits a partly filled f shell, and may change this gap markedly.", "The remaining notes are on the crystal's structure and ground state.", "r²SCAN leaves the 4f electron of trivalent Ce at the Fermi level, which can make an insulator a metal. A partly filled 4f shell has several states in r²SCAN, and a calculation can end in one that is up to 0.1 eV per atom above the lowest.", "A partly filled 5f shell has several states in r²SCAN, and a calculation can end in one that is up to 0.1 eV per atom above the lowest, with another gap and another ranking of the magnetic orders.", "r²SCAN puts the filled 5f levels of plutonium too high and the empty ones too low, so the real gap may be much wider than r²SCAN's.", "r²SCAN+rVV10 can choose the wrong magnetic order, or give one to a crystal that really has none."], "caution": "Some of these results are doubtful; see the notes after them.", "structure": {"cell": {"a": 8.554, "c": 22.824}, "sites": [["Tl", "3a", 0, 0, 0], ["Tl", "9e", 0.5, 0, 0], ["Ce", "3b", 0, 0, 0.5], ["Pu", "9d", 0.5, 0, 0.5], ["Se", "6c", 0, 0, 0.2357], ["Se", "18h", 0.1652, 0.8348, 0.0966]], "relaxed_in": "r²SCAN+rVV10", "starting_structure": "a calculated one from the Alexandria database"}, "values": {"band_gap_eV": 2.05, "gap_type": null, "least_direct_gap_eV": null, "band_gap_with_spin_orbit_eV": null}, "ground_state": {"method": "r²SCAN+rVV10", "program": "dft", "energy_above_hull_meV_per_atom": 0, "band_gap_eV": 0.37, "band_gap_with_spin_orbit_eV": 0.42, "magnetic_order": "antiferromagnetic"}, "notes_on_the_results": {"notes": ["Whether the gap is direct is left open, since the calculated cell, of 32 atoms, is nearly 8 copies of a smaller one, whose bands it folds together.", "HSE06's state is the lower of two that were found with the d or f orbitals filled differently, by 70 meV per atom.", "HSE06 with spin–orbit coupling isn't set up here for magnets. The change that the coupling makes in r²SCAN+rVV10 would leave a gap of 2.09 eV, but what it does to this partly filled shell there needn't hold in HSE06.", "The remaining notes are on the crystal's structure and ground state.", "The ground state's moments on plutonium are the spins alone, without the orbital moments that spin–orbit coupling brings. The real moments on plutonium, and their order, may be quite different, or they may vanish.", "The ground state's band edges weren't searched for again with spin–orbit coupling, so its gap with that may be too wide."]}, "run_times": {"this_property": ["HSE06 single point with band energies, with its SCF unconverged (32 atoms, 4 k-points, bands at 3 k-points, spin-polarised): 3.8 min on 32 vCPUs (Intel Xeon).", "HSE06 single point with band energies, 2 runs (32 atoms, 4 k-points, bands at 3 k-points, spin-polarised): 12 to 45 min each on 32 vCPUs (Intel Xeon).", "PBEsol+U single point, 2 runs (32 atoms, 4 k-points, spin-polarised): 36 s to 2.2 min each on 4 vCPUs (Intel Xeon).", "PBEsol+U search for the lowest filling of the orbitals (32 atoms, 4 k-points, spin-polarised, light settings): 10 min on 4 vCPUs (Intel Xeon).", "Together these used 33 vCPU-hours."]}}